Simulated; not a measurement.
{"formula": "HfTi3CN3", "space_group": "Pm-3m", "property": "optical response and colour of a metal", "method": {"name": "r²SCAN", "program": "dft", "known_error": "In our tests on 21 metals, its reflectance near 633 nm missed the measured one by 4 percentage points in the median, but by 19 to 28 in copper, TiN and AuAl₂, and in an earlier test by 38 in VN."}, "notes": ["The spectrum is that of independent particles, without local fields or spin–orbit coupling. The free electrons' damping isn't calculated, but taken as 0.1 eV. The transitions between bands are smeared by 0.1 eV, and their lifetimes, which would smooth peaks and dips, are left out.", "A reflectance is a flat surface's at normal incidence, and the colour is that of its mirror reflection in daylight. They and ε are means over polarisations. The film is free-standing and has that mean ε, and the sunlight is AM1.5G. The sphere is far smaller than the wavelength, and a value for a range is a mean over photon energy. The dip is the lowest clear local minimum from 390 to 750 nm, and its place is only rough.", "The lowest plasmon is taken as the first energy at which ε₁ rises through zero with an ε₂ under 2, or under 5 if that zero is sharp. The strongest peak of energy loss can lie far higher. Over 8 eV ε₁ often grazes zero, so the plasmon can be many eV wide, and another zero could have counted. Its energy hasn't been tested against measurement."], "values": {"unscreened_plasma_energy_of_free_electrons_eV": 6.45, "lowest_plasmon_eV": 15.32, "interband_onset_eV": null, "reflectance_percent": {"450 nm": 23, "550 nm": 32, "633 nm": 55, "650 nm": 59}, "permittivity_at_633_nm": {"ε1": -4.0, "ε2": 4.8}, "dip_in_reflectance": {"wavelength_nm": 450, "reflectance_percent": 23}, "interband_ε2": {"0.5 eV": 56, "0.75 eV": 14, "1 eV": 7.6, "1.25 eV": 5.3, "1.5 eV": 4.5, "2 eV": 4.3, "3 eV": 5.1, "5 eV": 8.5}, "plasmonic_quality_−ε1/ε2_at_633_nm": 0.84, "colour_CIELAB": {"L*": 67, "a*": 16, "b*": 19, "C*": 25}, "sunlight_absorbed_by_an_opaque_piece_percent": 36, "daylight_through_a_10_nm_film_percent": 63, "absorption_of_a_small_sphere_in_water_um2_per_um3": {"400 to 700 nm": 31, "700 to 1350 nm": 5.4}, "mean_interband_ε2_from_800_to_2500_nm": 13}, "structure": {"cell": {"a": 4.343}, "sites": [["Hf", "1a", 0, 0, 0], ["Ti", "3c", 0, 0.5, 0.5], ["C", "1b", 0.5, 0.5, 0.5], ["N", "3d", 0.5, 0, 0]], "relaxed_in": "r²SCAN", "starting_structure": "a calculated one, made by putting other elements into a structure from the Materials Project or the Crystallography Open Database and relaxing it with the learned potential PET-OMat"}, "ground_state": {"method": "r²SCAN", "program": "dft", "energy_above_hull_meV_per_atom": 39, "magnetic_order": "none"}, "notes_on_the_results": {"notes": ["The mean ε₁ first rises through zero at 2.31 eV, but with an ε₂ of 4.3 that is too damped to count as a plasmon. With such a loss a zero counts only if its width is under a fifth of its energy, and this one's width is 0.77 eV. The lowest zero that is sharp, or has little loss, is the plasmon at 15.32 eV.", "Up to 8 eV, the mean ε₂ of the transitions between bands has a local peak of 9.9 at 5.2 eV. It is already over 1 at 0.3 eV, the lowest energy that is looked at, so no onset is given. A clear window, in which it stays under 1 just above the plasmon, is looked for only where the plasmon lies under 5 eV.", "Between 0.5 and 5 eV, a small sphere of it in water absorbs with its most prominent peak at 2.11 eV, where its cross-section for each volume is 48 μm² per μm³ and ε is −2.5 + 4.4i. The sphere's plasmon needs ε₁ near −3.5 and a small ε₂."]}, "run_times": {"this_property": ["r²SCAN single point with independent-particle optics (8 atoms, 686 k-points, 94 bands, k·p interpolation between the k-points): 37 s on 4 vCPUs (AMD EPYC)."]}}